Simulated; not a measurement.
{"series": "Exchange of Me in SiMe3(OMe) with a co-reactant, in the gas", "what_changes": "the co-reactant", "about": "These values are gathered from the members' own records, and the series may have further members that aren't given here. A pair of members is compared in the methods that have both. The methods disagree on it if two put it in opposite orders, each by more than any stated margin, and it's otherwise too close to tell if one is within that margin. Signs are counted likewise. A percentage is null where the mean size is within the margin. Agreement between methods doesn't show that they're right.", "quantities": [{"quantity": "the reaction's enthalpy at 298 K, in kJ/mol", "methods_and_checks": ["Single points, in Gaussian bases, on PBE0-D3(BJ) structures, with shared vibrational and spin–orbit terms. CCSD(T) is in a triple-zeta basis, with MP2's correction to quadruple zeta. A member may never have been made. The check that follows covers only the members that are marked as within it. On 30 measured exchange enthalpies (nearly all the mean, per ligand, of replacing all of a centre's halides, methyls or hydrides with HF or water), ωB97M-V is off by a mean of 5 kJ/mol (11%), and passes the marks that were set beforehand."], "members": [{"member": "HF, which leaves F on the centre and gives H–Me", "note": "It's within the check.", "ωB97M-V": -160.2, "PBE0-D3(BJ)": -151.1, "r²SCAN-D4": -165.3, "ωB97M(2)": -160.2, "CCSD(T)": -160.8}, {"member": "NH3, which leaves NH2 on the centre and gives H–Me", "note": "It's within the check.", "ωB97M-V": -67.2, "PBE0-D3(BJ)": -62.9, "r²SCAN-D4": -67.8, "ωB97M(2)": -67.7, "CCSD(T)": -67.9}, {"member": "H2O, which leaves OH on the centre and gives H–Me", "note": "It's within the check.", "ωB97M-V": -113.3, "PBE0-D3(BJ)": -106.3, "r²SCAN-D4": -116.7, "ωB97M(2)": -114.3, "CCSD(T)": -114.7}], "agreement": {"margin": 4.0, "all methods": {"on_each_member's_sign": {"agree": 3, "disagree": 0}, "on_each_pair's_order": {"agree": 3, "disagree": 0}}, "PBE0-D3(BJ) against ωB97M-V": {"on_each_member's_sign": {"agree": 3, "disagree": 0}, "on_each_pair's_order": {"agree": 3, "disagree": 0}, "mean_difference": 6.8, "mean_absolute_difference_as_percent_of_the_mean_size": 6.0, "mean_absolute_difference_in_changes_between_members_as_percent_of_their_mean_size": 5.2}, "r²SCAN-D4 against ωB97M-V": {"on_each_member's_sign": {"agree": 3, "disagree": 0}, "on_each_pair's_order": {"agree": 3, "disagree": 0}, "mean_difference": -3.03, "mean_absolute_difference_as_percent_of_the_mean_size": 2.7, "mean_absolute_difference_in_changes_between_members_as_percent_of_their_mean_size": 4.8}, "ωB97M(2) against ωB97M-V": {"on_each_member's_sign": {"agree": 3, "disagree": 0}, "on_each_pair's_order": {"agree": 3, "disagree": 0}, "mean_difference": -0.5, "mean_absolute_difference_as_percent_of_the_mean_size": 0.4, "mean_absolute_difference_in_changes_between_members_as_percent_of_their_mean_size": 1.1}, "CCSD(T) against ωB97M-V": {"on_each_member's_sign": {"agree": 3, "disagree": 0}, "on_each_pair's_order": {"agree": 3, "disagree": 0}, "mean_difference": -0.9, "mean_absolute_difference_as_percent_of_the_mean_size": 0.8, "mean_absolute_difference_in_changes_between_members_as_percent_of_their_mean_size": 0.9}}}, {"quantity": "the saddle point's enthalpy over the separate reactants at 298 K, in kJ/mol", "methods_and_checks": ["Single points, in Gaussian bases, on PBE0-D3(BJ) structures, with shared vibrational and spin–orbit terms. CCSD(T) is in a triple-zeta basis, with MP2's correction to quadruple zeta. A member may never have been made. The check that follows covers only the members that are marked as within it. A check on 9 measured activation energies (of β-hydride elimination from alkyls of B, Al and Ga, and of the decay of SiH4, Si2H6 and GeH4) missed its marks, as only 5 gave a saddle in PBE0. With ωB97M-V added for such saddles, 9 of the same cases give one, and ωB97M-V is off by a mean of 10 kJ/mol (6.3%), and most on Si2H6, whose saddle lies under its products. Its changes between like molecules are 83% off, and too few are clear for a verdict. Any complex of the two reactants isn't calculated here. Where a Lewis acid meets a base such as NH3 or H2O, the barrier from their complex can be higher by 100 kJ/mol or more."], "members": [{"member": "HF, which leaves F on the centre and gives H–Me", "ωB97M-V": 123.8, "PBE0-D3(BJ)": 120.7, "r²SCAN-D4": 108.4, "ωB97M(2)": 132.4, "CCSD(T)": 138.7}, {"member": "NH3, which leaves NH2 on the centre and gives H–Me", "ωB97M-V": 195.7, "PBE0-D3(BJ)": 185.5, "r²SCAN-D4": 184.6, "ωB97M(2)": 202.4, "CCSD(T)": 202.5}, {"member": "H2O, which leaves OH on the centre and gives H–Me", "ωB97M-V": 177.8, "PBE0-D3(BJ)": 172.7, "r²SCAN-D4": 166.1, "ωB97M(2)": 185.3, "CCSD(T)": 186.5}], "agreement": {"margin": 4.0, "all methods": {"on_each_member's_sign": {"agree": 3, "disagree": 0}, "on_each_pair's_order": {"agree": 3, "disagree": 0}}, "PBE0-D3(BJ) against ωB97M-V": {"on_each_member's_sign": {"agree": 3, "disagree": 0}, "on_each_pair's_order": {"agree": 3, "disagree": 0}, "mean_difference": -6.13, "mean_absolute_difference_as_percent_of_the_mean_size": 3.7, "mean_absolute_difference_in_changes_between_members_as_percent_of_their_mean_size": 9.9}, "r²SCAN-D4 against ωB97M-V": {"on_each_member's_sign": {"agree": 3, "disagree": 0}, "on_each_pair's_order": {"agree": 3, "disagree": 0}, "mean_difference": -12.7, "mean_absolute_difference_as_percent_of_the_mean_size": 7.7, "mean_absolute_difference_in_changes_between_members_as_percent_of_their_mean_size": 6.0}, "ωB97M(2) against ωB97M-V": {"on_each_member's_sign": {"agree": 3, "disagree": 0}, "on_each_pair's_order": {"agree": 3, "disagree": 0}, "mean_difference": 7.6, "mean_absolute_difference_as_percent_of_the_mean_size": 4.6, "mean_absolute_difference_in_changes_between_members_as_percent_of_their_mean_size": 2.6}, "CCSD(T) against ωB97M-V": {"on_each_member's_sign": {"agree": 3, "disagree": 0}, "on_each_pair's_order": {"agree": 3, "disagree": 0}, "mean_difference": 10.1, "mean_absolute_difference_as_percent_of_the_mean_size": 6.1, "mean_absolute_difference_in_changes_between_members_as_percent_of_their_mean_size": 11.3}}}]}